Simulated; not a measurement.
{"formula": "V8Ru", "space_group": "I4/mmm", "property": "Bader charges", "method": {"name": "r²SCAN, with Bader's analysis of the density", "program": "our DFT code", "known_error": "In our tests on over 100 crystals, our DFT code's and VASP's mean charges of an element differed by 0.01 e in the median, and by about 0.3 e at most, in perchlorates, where our DFT code's match a calculation with all the electrons."}, "notes": ["Sites are numbered by element in the order of the structure's list, and are given only where an element's atoms differ by 0.05 e or more.", "A Bader charge is not an oxidation state: in a salt it's usually smaller, and in an alloy it also counts how the atoms share the space.", "Our own script averages the atoms' charges, and gives any maximum of the density on a bond between two like atoms of a non-metal or metalloid to those atoms.", "Electrons between the atoms, as in an electride, count as an atom's unless the density has a maximum there."], "structure": {"cell": {"a": 8.951, "c": 2.962}, "sites": [["V", "8h", 0.3329, 0.3329, 0], ["V", "8i", 0.3349, 0, 0], ["Ru", "2a", 0, 0, 0]], "relaxed_in": "r²SCAN", "starting_structure": "a calculated one from the Open Quantum Materials Database"}, "values": {"mean_charges_e": {"V": 0.19, "Ru": -1.55}, "charges_of_unlike_sites_e": {"V1": 0.27, "V2": 0.12}, "mean_basin_volumes_Å3": {"V": 12.4, "Ru": 19.1}}, "ground_state": {"method": "r²SCAN", "program": "our DFT code", "energy_above_hull_meV_per_atom": 3, "magnetic_order": "none"}, "run_times": {"this_property": ["Our DFT code, r²SCAN single point with Bader charges (9 atoms, 768 k-points): 26 s on 4 vCPUs (AMD EPYC)."]}}